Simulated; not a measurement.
{"step": "H2* → 2 H*", "face": "NiSi(111)", "about": "Part of a network of reactions for the thermal atomic layer deposition of NiSi on itself. The slab was cut from the crystal at rev-vdW-DF2's lattice (a = 5.156, b = 3.364, c = 5.600 Å), and is 8.2 Å thick, with its lowest 57% of atoms held and Ni and Si outermost. In rev-vdW-DF2 it had the lowest surface energy, by only 1 to 3%, of 39 endings of 9 low-index faces that aren't polar, each in its smallest cell, at chemical potentials midway between those of the film's equilibria with its two neighbouring solids. In rev-vdW-DF2's tests of this slab with Cl, CO and an adatom, a finer k-mesh than the energies' moved an energy of adsorption by up to 0.01 eV (0.8%), a wider cell (where the site was the same) by 0.009 eV (0.7%), and more held layers by 0.03 eV (2.3%), where the percentages are of those energies' mean size.", "method": "Plane-wave PAW DFT in our DFT code. rev-vdW-DF2 made the structures and vibrations, from starts that learned potentials proposed, and r²SCAN+rVV10, optB88-vdW and RPBE are single points on those structures. optB88-vdW is close kin to rev-vdW-DF2, so their agreement shows little, and RPBE has no dispersion, so it binds large fragments too weakly. A star marks what is adsorbed. Each fragment is alone in its cell on a clean face, where a film that grows is crowded and rough. Energies are electronic, with no zero-point energy unless they say so. The slab is Ni42Si48, with its lowest 51 atoms held, in a cell of 1.16 nm² by 25 Å, with a dipole correction. Its k-mesh is 2×2 shifted for structures and 3×3 shifted for energies, which are extrapolated from a Gaussian smearing of 0.2 eV. Each energy had a search for lower electronic states. rev-vdW-DF2's also tested for a magnet, and the other methods have spin only where it found one. Wavenumbers are with the slab held still, so by the reduced mass the stretch of a bond to one of its atoms is too low, by up to about half where that atom is much the lighter. Reactants and products are each at their lowest found, and apart, from runs that aren't among those timed here. For a metal complex that any cycle doses, a whole silane, H2, O2, O3 and N2O, that is only among the forms in which it lands from the gas. Free molecules and solids were relaxed in rev-vdW-DF2 too, in cells and meshes of their own, and each method has one cutoff for them and the slab. Atoms count as bonded within 1.22 times the sum of their covalent radii plus 0.1 Å, and hollows of different stacking aren't told apart.", "search": "The learned potential PET-MAD began 18 scans and 40 guesses with the bonds half made, and refined the lowest, which it also tried at 24 other places. Another learned potential climbed from 32 copies of the lowest tops. DFT tried 2 of the lowest paths, and a lower one may exist. Moves between sites and conformers are taken to be faster than the step. One calculator jumped between all these structures, which is the likely cause of any warning on its trajectory's energy.", "known_errors": ["Against 15 barriers of small molecules on Ru, Rh, Ir and NiAl, derived from measurements (three are those of functionals that match molecular beams, one of them RPBE), the mean absolute error was 0.41 eV (46% of the mean size) in rev-vdW-DF2, 0.50 (55%) in r²SCAN+rVV10, 0.35 (39%) in optB88-vdW and 0.16 (18%) in RPBE. On average rev-vdW-DF2 put the 7 from the gas 0.56 eV (77%) too low, the 5 splittings on the surface 0.29 eV (31%) too low and the 3 recombinations 0.28 eV (22%) too high. In rev-vdW-DF2, 29 differences between them of over 0.2 eV (0.87 on average) were 58% off, and 86% had the right sign. So rev-vdW-DF2 missed our pass mark (0.2 eV and 25%, with differences under 50% off and 85% right in sign). RPBE met it. Trends between faces are barely tested. No measured case had a halogen, a precursor or a large ligand, or was on Mo or a silicide.", "A random 162 steps were searched again on PET-MAD alone, about three times as hard and from another seed. In rev-vdW-DF2 its top was over 0.1 eV lower (about 14% of a typical barrier) in 24, and that much higher in 11. Only 10 of the lower ones were converged saddles that lead to the products, and those were at most 0.5 eV lower.", "As a test of the program alone, VASP made r²SCAN+rVV10 single points on the same structures for 1099 steps of smaller fragments without spin. Its barriers differed from our DFT code's by a mean 0.004 eV (0.6% of their mean size), and by at most 0.03."], "outcome": "The top is a saddle that was converged on DFT's forces, with a negative curvature along its mode. DFT relaxations from its two sides gave the structures before and after it. Those could stop at 0.05 eV/Å, so either may be a shelf and no true minimum.", "top_above_the_reactants_eV": {"rev-vdW-DF2": 0.18, "r²SCAN+rVV10": 0.09, "optB88-vdW": 0.25, "RPBE": 0.28, "range": "0.19 eV, 95% of their mean size (0.16 eV without RPBE)"}, "top_above_the_free_molecule_eV": {"rev-vdW-DF2": 0.12, "r²SCAN+rVV10": 0.03, "optB88-vdW": 0.17, "RPBE": 0.29, "range": "0.26 eV, 170% of their mean size (0.14 eV without RPBE)", "signs": "too near zero to tell"}, "reaction_energy_eV": {"rev-vdW-DF2": -1.15, "r²SCAN+rVV10": -1.43, "optB88-vdW": -1.15, "RPBE": -1.08, "range": "0.35 eV, 29% of their mean size (0.28 eV without RPBE)", "signs": "agree"}, "rates": {"about": "By transition-state theory, at kT/h over the highest in free energy of the top and the two sides, with no tunnelling, diffusion or count of equivalent paths. Where two fragments meet, a constant is per site, and is to be multiplied by both coverages. The adsorbate's atoms vibrate harmonically on a rigid slab, with imaginary modes and those under 50 cm⁻¹ raised to that, which understates the entropy of what is loosely bound.", "°C": [200, 300, 400], "forward": {"rev-vdW-DF2_zero_point_change_to_the_top_eV": 0.01, "rev-vdW-DF2_prefactor_over_the_top_at_300_°C_per_s": "5.6e+09", "log10_rate_constant_per_s": {"rev-vdW-DF2": [7.8, 8.0, 8.2], "r²SCAN+rVV10": [8.8, 8.9, 8.9], "optB88-vdW": [7.1, 7.5, 7.7], "RPBE": [6.8, 7.2, 7.5], "range": [2.0, 1.7, 1.4], "range_without_RPBE": [1.7, 1.4, 1.2]}}, "backward": {"rev-vdW-DF2_zero_point_change_to_the_top_eV": -0.08, "rev-vdW-DF2_prefactor_over_the_top_at_300_°C_per_s": "1.0e+13", "log10_rate_constant_per_s": {"rev-vdW-DF2": [-0.4, 2.0, 3.7], "r²SCAN+rVV10": [-2.3, 0.4, 2.3], "optB88-vdW": [-1.0, 1.5, 3.2], "RPBE": [-0.6, 1.8, 3.6], "range": [1.9, 1.6, 1.4], "range_without_RPBE": [1.9, 1.6, 1.4]}}, "from_the_gas": {"about": "Of an ideal gas that is trapped at every collision, and then either leaves or takes this step, on 15 sites a nm².", "collisions_per_site_and_s_at_10_Pa": [57000.0, 52000.0, 48000.0], "log10_chance_per_collision": {"rev-vdW-DF2": [-3.1, -2.9, -2.7], "r²SCAN+rVV10": [-2.2, -2.1, -2.0], "optB88-vdW": [-3.6, -3.3, -3.0], "RPBE": [-5.0, -4.4, -4.0], "range": [2.8, 2.3, 2.0], "range_without_RPBE": [1.4, 1.2, 1.0]}}}, "in_rev-vdW-DF2": {"apart": {"H2*": "no bond to the slab", "H*": "H to 1 Si"}, "along_the_path": {"before": {"eV_against_the_top_on_the_structures_mesh": -0.16, "parting_H1–H2_Å": 0.76, "bonded": "no bond to the slab"}, "top": {"eV_against_the_top_on_the_structures_mesh": 0.0, "parting_H1–H2_Å": 0.88, "bonded": "H to 1 Si"}, "after": {"eV_against_the_top_on_the_structures_mesh": -0.68, "parting_H1–H2_Å": 2.43, "bonded": "H to 1 Si (×2)"}}, "at_the_top": {"bonds_to_the_slab_Å": {"H1–Si(s)": [1.89]}, "own_bonds_Å": {"H1–H2": 0.88}, "bader_charge_e": -0.18, "bader_charges_e": {"H1": -0.11, "H2": -0.07}, "work_function_eV": {"clean": 4.92, "with_it": 4.86}, "largest_move_of_a_slab_atom_Å": 0.07, "wavenumbers_cm-1": "225i 390 569 750 989 2224", "structure_Å": "H1 0.00 0.00 1.38; H2 -0.85 -0.18 1.28; Si(s) 1.28 0.08 -0.01"}}, "run_times": ["a search for a fragment's poses with the learned potential PET-MAD (92 atoms): 109 s on 16 vCPUs (AMD EPYC).", "a search for a step's saddles with the learned potential PET-MAD (92 atoms): 1,370 s on 16 vCPUs (AMD EPYC).", "rev-vdW-DF2 search for a saddle and its ends in our DFT code, with the learned potential PET-MAD choosing the steps (92 atoms): 623 s on 16 vCPUs (AMD EPYC).", "rev-vdW-DF2 relaxation of a slab in our DFT code (90 atoms): 40 s on 16 vCPUs (AMD EPYC).", "rev-vdW-DF2 single point on a slab in our DFT code, with a search for lower electronic states, 3 runs (90 to 92 atoms): 27 to 435 s each on 16 vCPUs (AMD EPYC).", "r²SCAN+rVV10 single point on a slab in our DFT code, with a search for lower electronic states, 2 runs (90 to 92 atoms): 126 to 167 s each on 16 vCPUs (AMD EPYC).", "optB88-vdW single point on a slab in our DFT code, with a search for lower electronic states, 2 runs (90 to 92 atoms): 44 to 66 s each on 16 vCPUs (AMD EPYC).", "RPBE single point on a slab in our DFT code, with a search for lower electronic states, 2 runs (90 to 92 atoms): 29 to 69 s each on 16 vCPUs (AMD EPYC).", "searches for saddles and their ends with a learned potential, and not DFT (92 atoms): 17 s on one shared H100.", "rev-vdW-DF2 force constants of an adsorbate by finite differences in our DFT code (92 atoms): 174 s on 16 vCPUs (AMD EPYC)."]}